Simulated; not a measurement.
{"formula": "CoH10As4O16", "space_group": "P-1", "property": "effective masses", "method": {"name": "r²SCAN+U+rVV10 without spin–orbit coupling or phonons, as the bare bands' conductivity masses, averaged over each edge's carriers at 300 K", "program": "The DFT code and BoltzTraP2 26.3.1"}, "notes": ["A carrier's mass is the harmonic mean over directions.", "The distance to the next band is the least at one k-point, among the states within 0.1 eV of the edge.", "The moments are held in their order, which a real crystal may have lost at 300 K. Another order, even of nearly the same energy, can halve or double a heavy mass.", "Values are capped at 50 mₑ. A heavier mass is only rough, and the interpolation's noise can make it far too light.", "These masses can depend strongly on the U, and with the same U two codes differed by a quarter in one of our tests. Real carriers in such a crystal may hop as small polarons, which are left out.", "The remaining notes are on the crystal's structure and ground state.", "In our tests on oxides, the gap in r²SCAN with a U missed measured ones by 0.5 eV on average, and was about as often too wide as too narrow.", "r²SCAN+U+rVV10 can choose the wrong magnetic order, or give one to a crystal that really has none."], "caution": "Some of these results are doubtful; see the notes after them.", "values": {"electron_mass_mₑ": 0.5, "electron_masses_by_direction_mₑ": {"at 29° from [111]": 0.47, "at 17° from [1−11]": 0.51, "at 17° from [10−1]": 0.54}, "electron_density_of_states_mass_mₑ": 0.5, "effective_density_of_conduction_states_at_300_K_per_cm3": 8.8e+18, "distance_to_the_next_conduction_band_of_its_spin_eV": 0.46, "hole_mass_mₑ": "over 50", "hole_masses_by_direction_mₑ": {"at 19° from [111]": "over 50", "at 16° from c": "over 50", "at 18° from [1−10]": "over 50"}, "hole_density_of_states_mass_mₑ": 19, "effective_density_of_valence_states_at_300_K_per_cm3": 2.1e+21, "distance_to_the_next_valence_band_of_its_spin_eV": 0.15}, "structure": {"cell": {"a": 5.445, "b": 7.295, "c": 8.205, "alpha": 99.9, "beta": 98.53, "gamma": 92.49}, "sites": [["Co", "1a", 0, 0, 0], ["H", "2i", 0.0085, 0.3627, 0.2401], ["H", "2i", 0.2164, 0.1377, 0.5627], ["H", "2i", 0.3509, 0.3249, 0.9562], ["H", "2i", 0.3832, 0.9036, 0.2648], ["H", "2i", 0.4144, 0.4188, 0.3588], ["As", "2i", 0.0407, 0.3251, 0.7453], ["As", "2i", 0.4221, 0.8313, 0.777], ["O", "2i", 0.0924, 0.2299, 0.5476], ["O", "2i", 0.135, 0.817, 0.823], ["O", "2i", 0.1203, 0.4858, 0.2807], ["O", "2i", 0.1197, 0.8261, 0.1744], ["O", "2i", 0.3155, 0.4082, 0.8705], ["O", "2i", 0.3458, 0.1622, 0.0646], ["O", "2i", 0.4322, 0.6456, 0.6182], ["O", "2i", 0.4494, 0.0266, 0.6868]], "relaxed_in": "r²SCAN+U+rVV10 (U = 2.3 eV on Co)", "starting_structure": "a calculated one from the Open Quantum Materials Database"}, "ground_state": {"method": "r²SCAN+U+rVV10", "program": "dft", "energy_above_hull_meV_per_atom": 16, "magnetic_order": "antiferromagnetic"}, "notes_on_the_results": {"notes": ["Holes: 130 mₑ at 19° from [111], 640 at 16° from c and 2000 at 18° from [1−10], with a harmonic mean of 310. Their density-of-states mass, with all bands and valleys, is 19.3 mₑ. At the edge's own wavevector, the next band of its spin lies 0.17 eV lower. Among the states within 0.1 eV of the edge, that vertical distance falls to about 0.15 eV.", "The magnetic cell is twice as large as the crystal's primitive cell. That folds the bands, so the next band can be the same one, brought from another wavevector."], "on_the_method": {"known_error": "We have no test on magnets or on bands as narrow as its holes', whose masses depend strongly on the functional and the U, and whose real carriers often hop as small polarons."}}, "run_times": {"this_property": ["r²SCAN+U+rVV10 single point with band energies, 5 runs (62 atoms, 72 k-points, spin-polarised): from 62 s (bands at 51 k-points) to 3.8 min (bands at 320 k-points) on 16 vCPUs (AMD EPYC), summing to 13 min.", "BoltzTraP2, band interpolation and Boltzmann transport (62 atoms, 8 bands, 354 irreducible k-points): 4 s on 4 vCPUs (AMD EPYC).", "Together these used 3.6 vCPU-hours."]}}